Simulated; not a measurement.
{"formula": "TiNbSn", "space_group": "Cmcm", "property": "surface energy and work function", "of": {"face": "(0 2 1)", "termination": "Sn, with Nb at 0.84 Å beneath it as cut"}, "method": {"name": "r²SCAN on a slab", "program": "dft", "known_error": "In our r²SCAN tests on four faces of Fe and Ni, work functions were 0.25 to 1.0 eV too low, and Fe's mean surface energy matched measurement; other magnets' are untested."}, "notes": ["The slab was started in the crystal's magnetic order, and no other was tried at the face.", "The surface stress is rough: in our test on one face of a metal, it went from 0.8 to 1.9 N/m with the mesh and the thickness.", "The moments are sizes, for each element's outermost atoms, however deep those lie. Each is within a sphere whose radius is about 0.4 of its atom's shortest bond, so a change in that bond at the face changes the value by that alone.", "The slab is bare and stoichiometric. A learned potential (PET-OMat) chose its cut and starting positions, from which r²SCAN relaxed it. A reconstruction may have been missed, and no other thickness was tried.", "The values leave out spin–orbit coupling."], "caution": "The crystal's structure or ground state is in some doubt; see the notes after the results.", "values": {"surface_energy_J_per_m2": 2.05, "work_function_eV": 4.02, "tensile_surface_stress_averaged_over_directions_N_per_m": 1.4, "outer_atoms_move_out_from_slab_middle_A": {"Sn": -0.21}, "moment_within_spheres_of_topmost_atoms_μB": {"Ti": 0.83}, "their_moment_within_spheres_in_the_crystal_μB": {"Ti": 0.47}}, "structure": {"cell": {"a": 3.519, "b": 14.007, "c": 4.547}, "sites": [["Ti", "4c", 0, 0.0733, 0.25], ["Nb", "4c", 0, 0.7381, 0.25], ["Sn", "4c", 0, 0.4014, 0.25]], "relaxed_in": "r²SCAN", "starting_structure": "a calculated one from the Open Quantum Materials Database", "slab": {"atoms": 36, "thickness_A": 11.4, "surface_cell": {"a": 7.04, "b": 8.54, "gamma": 102.0}}}, "ground_state": {"method": "r²SCAN", "program": "dft", "energy_above_hull_meV_per_atom": 11, "magnetic_order": "antiferromagnetic"}, "notes_on_the_results": {"notes": ["The cut breaks 20.4 Nb–Sn (2.88 to 3.00 Å), 13.6 Ti–Sn (2.90 Å), 6.8 Nb–Nb (2.89 Å), 6.8 Ti–Nb (3.49 Å) and 3.4 Ti–Ti (3.06 Å) bonds per nm², for the two new faces together.", "The remaining notes are on the crystal's structure and ground state.", "DFT often gives a metal weak moments that the real one lacks, so this one's may not be real."]}, "run_times": {"this_property": ["The learned potential PET-OMat, first guess at the structure, which DFT may not use (12 atoms): 13 s on 4 vCPUs (AMD EPYC).", "The learned potential PET-OMat, screening and relaxations of candidate slabs, 3 runs (at most 96 atoms): from 44 s (1 face) to 2.1 min (14 faces) on 16 vCPUs, summing to 3.6 min.", "r²SCAN relaxation in a fixed cell (24 atoms, 48 k-points, spin-polarised, cell with vacuum, 5 steps): 5 s on one H100 GPU.", "r²SCAN relaxation in a fixed cell, 2 runs (36 atoms, 30 k-points, spin-polarised, cell with vacuum, 5 steps): 1.7 to 3.7 min each on 16 vCPUs (Intel Xeon).", "r²SCAN single point, 5 runs (spin-polarised): from 39 s (24 atoms, 96 k-points, cell with vacuum) to 1.8 min (36 atoms, 56 k-points, cell with vacuum) on 16 vCPUs, summing to 6.3 min.", "r²SCAN single point (12 atoms, 960 k-points, spin-polarised): 2.3 min on 4 vCPUs (Intel Xeon 6975P-C).", "Together these used 4.2 vCPU-hours and 5 s of an H100.", "These runs were for 3 cuts of its faces together."]}}